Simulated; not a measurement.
{"formula": "W10O29", "space_group": "P2/m", "property": "surface energy and work function", "of": {"face": "(1 0 -1)", "terminations": ["O, with O at 0.32 Å, O at 0.60 Å, O at 0.71 Å, WO2 at 1.03 Å, O at 1.27 Å, W at 1.36 Å, O at 1.46 Å, WO at 1.60 Å, O at 1.74 Å, WO at 1.88 Å, O at 2.02 Å, W at 2.12 Å, O at 2.21 Å, WO2 at 2.44 Å, O at 2.77 Å, O at 2.88 Å, O at 3.16 Å, O at 3.48 Å, O at 3.80 Å, O at 4.10 Å, WO2 at 4.51 Å, O at 4.67 Å, O at 4.78 Å and W at 4.89 Å beneath it as cut", "O, with O at 0.30 Å, WO2 at 0.71 Å, O at 0.87 Å, O at 0.98 Å and WO2 at 1.17 Å beneath it as cut"]}, "method": {"name": "r²SCAN on a slab", "program": "dft", "known_error": "In our r²SCAN tests, work functions were 0.2 eV too low on average and up to 0.7 (37 faces of 16 crystals), and five elements' mean surface energies within 21% of measurement; compounds' are untested."}, "notes": ["The surface stress is rough: in our test on one face of a metal, it went from 0.8 to 1.9 N/m with the mesh and the thickness.", "The cut breaks 7.2 W–O (1.79 to 2.11 Å) bonds per nm², for the two new faces together.", "The slab's two sides differ, so its energy and stress are their means, and any pair of numbers is in the order of the terminations.", "The slab's atoms weren't shaken in DFT, so any distortion that orders the orbitals at the face may have been missed. In our tests with a U on six faces whose ions have a choice of orbitals, shaking lowered two surface energies, by 12 and 23%.", "The slab is bare and stoichiometric. A learned potential (PET-OMat) chose its cut and starting positions, from which r²SCAN relaxed it, with its middle held. A reconstruction may have been missed, and no other thickness was tried.", "The values leave out spin–orbit coupling."], "caution": "Some of these results are doubtful; see the notes after them.", "values": {"mean_surface_energy_J_per_m2": 0.89, "work_function_eV": [6.53, 4.95], "mean_tensile_surface_stress_averaged_over_directions_N_per_m": 2.2, "outer_atoms_move_out_from_slab_middle_A": [{"O": 0.15}, {"O": 0.19}]}, "structure": {"cell": {"a": 12.075, "b": 3.776, "c": 23.702, "beta": 94.38}, "sites": [["W", "2m", 0.0167, 0, 0.824], ["W", "2m", 0.1133, 0, 0.329], ["W", "2m", 0.1441, 0, 0.9739], ["W", "2m", 0.1767, 0, 0.6195], ["W", "2m", 0.2345, 0, 0.4856], ["W", "2m", 0.2728, 0, 0.1232], ["W", "2m", 0.308, 0, 0.7735], ["W", "2m", 0.3999, 0, 0.2755], ["W", "2m", 0.4351, 0, 0.9254], ["W", "2m", 0.4748, 0, 0.5683], ["O", "1a", 0, 0, 0], ["O", "1d", 0.5, 0, 0], ["O", "2m", 0.0359, 0, 0.6385], ["O", "2m", 0.0506, 0, 0.2591], ["O", "2m", 0.0827, 0, 0.8956], ["O", "2m", 0.1248, 0, 0.5321], ["O", "2m", 0.1254, 0, 0.1538], ["O", "2m", 0.1626, 0, 0.7909], ["O", "2m", 0.1706, 0, 0.4164], ["O", "2m", 0.2089, 0, 0.0507], ["O", "2m", 0.251, 0, 0.6869], ["O", "2m", 0.2582, 0, 0.3122], ["O", "2m", 0.2915, 0, 0.9486], ["O", "2m", 0.3209, 0, 0.5745], ["O", "2m", 0.3341, 0, 0.2061], ["O", "2m", 0.37, 0, 0.8449], ["O", "2m", 0.4013, 0, 0.4792], ["O", "2m", 0.4171, 0, 0.1029], ["O", "2m", 0.4558, 0, 0.7428], ["O", "2m", 0.4664, 0, 0.3621], ["O", "2n", 0.0193, 0.5, 0.818], ["O", "2n", 0.1127, 0.5, 0.3382], ["O", "2n", 0.1449, 0.5, 0.9733], ["O", "2n", 0.1805, 0.5, 0.6107], ["O", "2n", 0.2534, 0.5, 0.4886], ["O", "2n", 0.2703, 0.5, 0.1282], ["O", "2n", 0.3089, 0.5, 0.7661], ["O", "2n", 0.4009, 0.5, 0.2844], ["O", "2n", 0.4374, 0.5, 0.9226], ["O", "2n", 0.4737, 0.5, 0.562]], "relaxed_in": "r²SCAN", "starting_structure": "a measured one from the Crystallography Open Database", "slab": {"atoms": 78, "thickness_A": 11.1, "surface_cell": {"a": 3.78, "b": 25.77, "gamma": 90.0}}}, "ground_state": {"method": "r²SCAN", "program": "dft", "energy_above_hull_meV_per_atom": 4, "magnetic_order": "none"}, "notes_on_the_results": {"notes": ["Relaxing moves O atoms by up to 1.8 Å, so the values are of a face that has rearranged, and may no longer end as it was cut.", "In r²SCAN+U (U = 3 eV on W) the crystal is a metal. Here it's relaxed and cut without the U, which our slabs keep only for closed shells, or for magnets with a clear gap. The slab's d or f electrons may still have settled in other orbitals than the crystal's, which isn't checked directly.", "Another cut of this face gives 0.97 J/m², as the mean of its two sides.", "The remaining notes are on the crystal's structure and ground state.", "The ground state's Fermi level lies about 0.6 eV above a gap of about 1.2 eV, with 4 electrons between them for every 78 atoms."]}, "run_times": {"this_property": ["The learned potential PET-OMat, first guess at the structure, which DFT may not use (78 atoms): 28 s on 4 vCPUs (AMD EPYC).", "The learned potential PET-OMat, screening and relaxations of candidate slabs, 4 runs: from 3.3 min (at most 112 atoms, 1 face) to 16 min (at most 200 atoms, 7 faces) on 16 vCPUs, summing to 31 min.", "r²SCAN relaxation in a fixed cell, 6 runs (78 atoms, cell with vacuum): from 2.5 min (30 k-points, 11 steps) to 12 min (20 k-points, 9 steps) on 16 vCPUs, summing to 33 min.", "r²SCAN single point, 9 runs (78 atoms): from 81 s (45 k-points, cell with vacuum) to 6.5 min (270 k-points) on 16 vCPUs, summing to 29 min.", "Together these used 25 vCPU-hours.", "These runs were for 6 cuts of its faces together."]}}